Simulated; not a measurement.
{"material": "GaN/Al₀.₃₇₅Ga₀.₆₂₅N on GaN(10−10)", "family": "junctions of wurtzite nitrides and oxides", "design": {"substrate": "GaN", "face": "10-10", "first": "GaN", "second": "Al0.375Ga0.625N"}, "junction": "GaN/Al₀.₃₇₅Ga₀.₆₂₅N on GaN(10−10)", "substrate": "GaN", "face": "10-10", "method": "VASP. Each layer is strained to the substrate's lattice and relaxed in r²SCAN+rVV10. Its band edges are HSE06's, plus the shift that spin–orbit coupling gives the valence edge in r²SCAN. A superlattice of the two, relaxed in r²SCAN, lines them up. An alloy's conduction edge is the centre of its lowest unfolded valley.", "check_against_measurements": {"summary": "Against ten measured wurtzite junctions, all with GaN or ZnO as one side, changes in the barrier for holes were worse than predicting none. That comes from ScAlN on GaN, which missed a second-hand value (Jin et al., 2020, as quoted by Lonergan et al., 2026) by 0.79 eV. Our DFT code gives the same barrier within 0.01, and the cause is unchecked. Scandium was left out of these rules after that was seen. The other nine missed by 0.07 on average, where their measured barriers average only 0.11 and none is over 0.25, so they miss the bar too. Of four barriers for electrons, two came out at about half the measured value, and one at over twice it. Larger barriers are unchecked, and the gaps weren't scored.", "properties": {"barrier for electrons": {"bar": "missed, with only four measured junctions against the six needed, which were 0.18 eV off on barriers that average 0.33", "least_change_taken_as_resolved": "0.35 eV"}, "barrier for holes": {"bar": "missed, with an error in a change of 0.25 eV, or 0.09 without one junction with scandium, where predicting no change has 0.17 and the bar is half of that", "least_change_taken_as_resolved": "0.35 eV"}}, "failed": {"barrier for holes, counting one junction with scandium, which was then left out of the family": "an error in a change of 0.25 eV, against a bar of 0.09 and 0.17 for predicting no change"}}, "limits": "The atoms are at rest and the interfaces abrupt. Each layer is taken as coherent and uniform, whether or not it could be grown so. This method's gaps are mostly too small, by up to about 0.3 eV in cubic III–V compounds, 0.5 in cubic II–VI ones and 0.9 in ZnO, so it can close a narrow gap that is really open. An alloy's small cell can split its top valence bands without any strain, which lifts its valence edge. The small cell also mixes the valleys, so the conduction edge can lie 0.3 eV above the cell's lowest level, and is then uncertain by about 0.1.", "definition": "A barrier is the step in energy that a carrier meets in passing from the first layer into the second, as the mean of the superlattice's two interfaces. For electrons it is the second layer's conduction edge less the first's, and for holes the first layer's valence edge less the second's.", "barriers_eV": {"HSE06": {"electrons": 0.364, "holes": 0.23}, "HSE06 with spin–orbit coupling": {"electrons": 0.364, "holes": 0.232}}, "alignment_as_calculated": "of type I, with both carriers in the first layer, though its smaller barrier is near enough to zero for the method's error to change the type", "first_layer": {"material": "GaN", "cell": "four atoms", "unstrained_a_by_Vegards_law_A": 3.182, "mean_strain_in_plane_percent": 0.0, "strain_along_growth_axis_percent": -0.0, "mean_tensile_stress_in_plane_GPa": 0.0, "mean_bond_lengths_A": {"Ga–N": 1.947}, "band_gap_eV": {"HSE06": 3.224, "HSE06 with spin–orbit coupling": 3.222}, "HSE06_valleys_above_conduction_edge_eV": {"Γ": [-0.0], "U": [2.18, 2.18, 2.18], "K": [3.11], "M": [3.15, 3.15, 3.15]}, "r2SCAN_splitting_of_top_two_valence_bands_eV": 0.004, "structure_before_relaxing": {"cell_A": [[5.181, 0.0, 0.0], [0.0, 3.182, 0.0], [0.0, -1.591, 2.756]], "symbols": ["Ga", "N", "Ga", "N"], "positions_A": [[1.295, 0.0, 1.837], [3.238, 0.0, 1.837], [3.886, 1.591, 0.919], [0.648, 1.591, 0.919]]}, "structure_after_relaxing": {"cell_A": [[5.181, 0.0, 0.0], [0.0, 3.182, 0.0], [0.0, -1.591, 2.756]], "symbols": ["Ga", "N", "Ga", "N"], "positions_A": [[1.291, 0.0, 1.837], [3.243, 0.0, 1.837], [3.881, 1.591, 0.919], [0.652, 1.591, 0.919]]}}, "second_layer": {"material": "Al0.375Ga0.625N", "cell": "one special quasirandom structure of 32 atoms", "unstrained_a_by_Vegards_law_A": 3.152, "mean_strain_in_plane_percent": 1.25, "strain_along_growth_axis_percent": -0.76, "mean_tensile_stress_in_plane_GPa": 4.9, "mean_bond_lengths_A": {"Al–N": 1.905, "Ga–N": 1.955}, "band_gap_eV": {"HSE06": 3.818, "HSE06 with spin–orbit coupling": 3.818}, "HSE06_valleys_above_conduction_edge_eV": {"Γ": [0.0], "U": [1.72, 1.66, 1.73], "K": [2.32], "M": [2.78, 2.49, 2.79]}, "r2SCAN_splitting_of_top_two_valence_bands_by_strain_and_the_cells_low_symmetry_eV": 0.109, "structure_before_relaxing": {"cell_A": [[10.362, 0.0, 0.0], [0.0, 6.364, 0.0], [0.0, -3.182, 5.419]], "symbols": ["Al", "N", "Ga", "N", "Ga", "N", "Al", "N", "Ga", "N", "Ga", "N", "Ga", "N", "Ga", "N", "Ga", "N", "Al", "N", "Ga", "N", "Ga", "N", "Ga", "N", "Al", "N", "Al", "N", "Al", "N"], "positions_A": [[1.295, 0.0, 1.806], [3.238, 0.0, 1.806], [3.886, 1.591, 0.903], [0.648, 1.591, 0.903], [1.295, -1.591, 4.516], [3.238, -1.591, 4.516], [3.886, 0.0, 3.613], [0.648, 0.0, 3.613], [1.295, 3.182, 1.806], [3.238, 3.182, 1.806], [3.886, 4.773, 0.903], [0.648, 4.773, 0.903], [1.295, 1.591, 4.516], [3.238, 1.591, 4.516], [3.886, 3.182, 3.613], [0.648, 3.182, 3.613], [6.476, 0.0, 1.806], [8.419, 0.0, 1.806], [9.067, 1.591, 0.903], [5.829, 1.591, 0.903], [6.476, -1.591, 4.516], [8.419, -1.591, 4.516], [9.067, 0.0, 3.613], [5.829, 0.0, 3.613], [6.476, 3.182, 1.806], [8.419, 3.182, 1.806], [9.067, 4.773, 0.903], [5.829, 4.773, 0.903], [6.476, 1.591, 4.516], [8.419, 1.591, 4.516], [9.067, 3.182, 3.613], [5.829, 3.182, 3.613]]}, "structure_after_relaxing": {"cell_A": [[10.362, 0.0, 0.0], [0.0, 6.364, 0.0], [0.0, -3.182, 5.418]], "symbols": ["Al", "N", "Ga", "N", "Ga", "N", "Al", "N", "Ga", "N", "Ga", "N", "Ga", "N", "Ga", "N", "Ga", "N", "Al", "N", "Ga", "N", "Ga", "N", "Ga", "N", "Al", "N", "Al", "N", "Al", "N"], "positions_A": [[1.279, -0.002, 1.802], [3.199, -0.003, 1.836], [3.874, 1.586, 0.909], [0.621, 1.552, 0.93], [1.286, -1.595, 4.513], [3.258, -1.559, 4.484], [3.879, 0.003, 3.607], [0.664, 0.002, 3.584], [1.26, 3.184, 1.804], [3.223, 3.184, 1.799], [3.884, 4.777, 0.907], [0.611, 4.812, 0.928], [1.287, 1.594, 4.516], [3.252, 1.558, 4.487], [3.896, 3.179, 3.614], [0.59, 3.179, 3.627], [6.488, -0.0, 1.807], [8.453, 0.001, 1.759], [9.072, 1.587, 0.905], [5.833, 1.593, 0.915], [6.484, -1.585, 4.51], [8.457, -1.621, 4.527], [9.067, 0.005, 3.616], [5.803, 0.037, 3.638], [6.51, 3.183, 1.802], [8.491, 3.181, 1.794], [9.06, 4.777, 0.899], [5.855, 4.772, 0.876], [6.482, 1.586, 4.512], [8.4, 1.622, 4.528], [9.048, 3.176, 3.618], [5.864, 3.147, 3.637]]}}, "superlattice_before_relaxing": {"cell_A": [[10.362, 0.0, 0.0], [0.0, 6.364, 0.0], [0.0, 0.0, 21.859]], "symbols": ["Ga", "N", "Ga", "N", "Ga", "N", "Ga", "N", "Ga", "N", "Ga", "N", "Ga", "N", "Ga", "N", "Ga", "N", "Ga", "N", "Ga", "N", "Ga", "N", "Ga", "N", "Ga", "N", "Ga", "N", "Ga", "N", "Ga", "N", "Ga", "N", "Ga", "N", "Ga", "N", "Ga", "N", "Ga", "N", "Ga", "N", "Ga", "N", "Ga", "N", "Ga", "N", "Ga", "N", "Ga", "N", "Ga", "N", "Ga", "N", "Ga", "N", "Ga", "N", "Al", "N", "Ga", "N", "Ga", "N", "Al", "N", "Ga", "N", "Ga", "N", "Ga", "N", "Ga", "N", "Ga", "N", "Al", "N", "Ga", "N", "Ga", "N", "Ga", "N", "Al", "N", "Al", "N", "Al", "N", "Al", "N", "Ga", "N", "Ga", "N", "Al", "N", "Ga", "N", "Ga", "N", "Ga", "N", "Ga", "N", "Ga", "N", "Al", "N", "Ga", "N", "Ga", "N", "Ga", "N", "Al", "N", "Al", "N", "Al", "N"], "positions_A": [[1.291, 0.0, 1.837], [3.243, -0.0, 1.837], [3.881, 1.591, 0.919], [0.652, 1.591, 0.919], [1.291, 4.773, 4.593], [3.243, 4.773, 4.593], [3.881, 6.364, 3.674], [0.652, 0.0, 3.674], [1.291, 3.182, 7.348], [3.243, 3.182, 7.348], [3.881, 4.773, 6.43], [0.652, 4.773, 6.43], [1.291, 1.591, 10.104], [3.243, 1.591, 10.104], [3.881, 3.182, 9.185], [0.652, 3.182, 9.186], [1.291, 3.182, 1.837], [3.243, 3.182, 1.837], [3.881, 4.773, 0.919], [0.652, 4.773, 0.919], [1.291, 1.591, 4.593], [3.243, 1.591, 4.593], [3.881, 3.182, 3.674], [0.652, 3.182, 3.674], [1.291, 0.0, 7.348], [3.243, -0.0, 7.348], [3.881, 1.591, 6.43], [0.652, 1.591, 6.43], [1.291, 4.773, 10.104], [3.243, 4.773, 10.104], [3.881, 6.364, 9.185], [0.652, -0.0, 9.186], [6.472, 0.0, 1.837], [8.424, -0.0, 1.837], [9.062, 1.591, 0.919], [5.833, 1.591, 0.919], [6.472, 4.773, 4.593], [8.424, 4.773, 4.593], [9.062, 6.364, 3.674], [5.833, 0.0, 3.674], [6.472, 3.182, 7.348], [8.424, 3.182, 7.348], [9.062, 4.773, 6.43], [5.833, 4.773, 6.43], [6.472, 1.591, 10.104], [8.424, 1.591, 10.104], [9.062, 3.182, 9.185], [5.833, 3.182, 9.186], [6.472, 3.182, 1.837], [8.424, 3.182, 1.837], [9.062, 4.773, 0.919], [5.833, 4.773, 0.919], [6.472, 1.591, 4.593], [8.424, 1.591, 4.593], [9.062, 3.182, 3.674], [5.833, 3.182, 3.674], [6.472, 0.0, 7.348], [8.424, -0.0, 7.348], [9.062, 1.591, 6.43], [5.833, 1.591, 6.43], [6.472, 4.773, 10.104], [8.424, 4.773, 10.104], [9.062, 6.364, 9.185], [5.833, -0.0, 9.186], [1.279, 6.362, 12.824], [3.199, 6.361, 12.858], [3.874, 1.586, 11.932], [0.621, 1.552, 11.953], [1.286, 4.769, 15.536], [3.258, 4.805, 15.506], [3.879, 0.003, 14.63], [0.664, 0.002, 14.607], [1.26, 3.184, 12.827], [3.223, 3.184, 12.821], [3.884, 4.777, 11.929], [0.611, 4.812, 11.951], [1.287, 1.594, 15.538], [3.252, 1.558, 15.509], [3.896, 3.179, 14.637], [0.59, 3.179, 14.649], [6.488, 6.364, 12.83], [8.453, 0.001, 12.782], [9.072, 1.587, 11.928], [5.833, 1.593, 11.937], [6.484, 4.779, 15.532], [8.457, 4.743, 15.55], [9.067, 0.005, 14.638], [5.803, 0.037, 14.66], [6.51, 3.183, 12.824], [8.491, 3.181, 12.816], [9.06, 4.777, 11.922], [5.855, 4.772, 11.898], [6.482, 1.586, 15.535], [8.4, 1.622, 15.55], [9.048, 3.176, 14.641], [5.864, 3.147, 14.66], [1.279, 3.18, 18.242], [3.199, 3.179, 18.276], [3.874, 4.768, 17.35], [0.621, 4.734, 17.371], [1.286, 1.587, 20.954], [3.258, 1.623, 20.924], [3.879, 3.185, 20.048], [0.664, 3.184, 20.025], [1.26, 0.002, 18.245], [3.223, 0.002, 18.239], [3.884, 1.595, 17.347], [0.611, 1.63, 17.369], [1.287, 4.776, 20.956], [3.252, 4.74, 20.927], [3.896, 6.361, 20.055], [0.59, 6.361, 20.067], [6.488, 3.182, 18.248], [8.453, 3.183, 18.2], [9.072, 4.769, 17.346], [5.833, 4.775, 17.355], [6.484, 1.597, 20.95], [8.457, 1.561, 20.968], [9.067, 3.187, 20.056], [5.803, 3.219, 20.078], [6.51, 0.001, 18.243], [8.491, 6.363, 18.234], [9.06, 1.595, 17.34], [5.855, 1.59, 17.316], [6.482, 4.768, 20.953], [8.4, 4.804, 20.968], [9.048, 6.358, 20.059], [5.864, 6.329, 20.078]]}, "superlattice_after_relaxing": {"cell_A": [[10.362, 0.0, 0.0], [0.0, 6.364, 0.0], [0.0, 0.0, 21.859]], "symbols": ["Ga", "N", "Ga", "N", "Ga", "N", "Ga", "N", "Ga", "N", "Ga", "N", "Ga", "N", "Ga", "N", "Ga", "N", "Ga", "N", "Ga", "N", "Ga", "N", "Ga", "N", "Ga", "N", "Ga", "N", "Ga", "N", "Ga", "N", "Ga", "N", "Ga", "N", "Ga", "N", "Ga", "N", "Ga", "N", "Ga", "N", "Ga", "N", "Ga", "N", "Ga", "N", "Ga", "N", "Ga", "N", "Ga", "N", "Ga", "N", "Ga", "N", "Ga", "N", "Al", "N", "Ga", "N", "Ga", "N", "Al", "N", "Ga", "N", "Ga", "N", "Ga", "N", "Ga", "N", "Ga", "N", "Al", "N", "Ga", "N", "Ga", "N", "Ga", "N", "Al", "N", "Al", "N", "Al", "N", "Al", "N", "Ga", "N", "Ga", "N", "Al", "N", "Ga", "N", "Ga", "N", "Ga", "N", "Ga", "N", "Ga", "N", "Al", "N", "Ga", "N", "Ga", "N", "Ga", "N", "Al", "N", "Al", "N", "Al", "N"], "positions_A": [[1.292, -0.003, 1.84], [3.248, -0.004, 1.831], [3.883, 1.595, 0.922], [0.658, 1.594, 0.928], [1.293, 4.773, 4.596], [3.246, 4.774, 4.593], [3.884, 6.363, 3.672], [0.657, -0.0, 3.677], [1.295, 3.182, 7.353], [3.248, 3.182, 7.347], [3.886, 4.773, 6.428], [0.656, 4.772, 6.433], [1.285, 1.586, 10.108], [3.24, 1.588, 10.094], [3.885, 3.182, 9.185], [0.657, 3.182, 9.192], [1.293, 3.184, 1.844], [3.247, 3.185, 1.843], [3.895, 4.768, 0.917], [0.649, 4.77, 0.925], [1.294, 1.591, 4.595], [3.247, 1.59, 4.591], [3.885, 3.183, 3.677], [0.655, 3.182, 3.679], [1.295, 0.0, 7.348], [3.248, 0.0, 7.344], [3.886, 1.591, 6.427], [0.656, 1.592, 6.432], [1.285, 4.778, 10.109], [3.241, 4.776, 10.096], [3.886, 6.364, 9.179], [0.654, -0.0, 9.179], [6.475, -0.006, 1.834], [8.428, -0.0, 1.839], [9.065, 1.588, 0.913], [5.836, 1.591, 0.933], [6.476, 4.773, 4.593], [8.428, 4.772, 4.597], [9.066, 6.364, 3.676], [5.837, -0.003, 3.671], [6.476, 3.182, 7.347], [8.429, 3.182, 7.361], [9.066, 4.773, 6.437], [5.838, 4.773, 6.429], [6.486, 1.591, 10.097], [8.445, 1.593, 10.149], [9.065, 3.182, 9.203], [5.841, 3.183, 9.184], [6.475, 3.187, 1.836], [8.428, 3.183, 1.83], [9.055, 4.776, 0.904], [5.856, 4.772, 0.882], [6.476, 1.591, 4.588], [8.428, 1.592, 4.596], [9.065, 3.183, 3.672], [5.838, 3.185, 3.673], [6.476, -0.0, 7.346], [8.428, 0.0, 7.361], [9.066, 1.591, 6.436], [5.838, 1.591, 6.426], [6.486, 4.773, 10.103], [8.445, 4.771, 10.151], [9.064, 6.364, 9.203], [5.842, -0.001, 9.183], [1.278, 6.365, 12.822], [3.194, 6.365, 12.864], [3.872, 1.583, 11.928], [0.615, 1.549, 11.944], [1.284, 4.77, 15.533], [3.256, 4.805, 15.506], [3.876, 0.004, 14.631], [0.66, 0.002, 14.604], [1.256, 3.181, 12.821], [3.218, 3.182, 12.816], [3.872, 4.782, 11.932], [0.616, 4.815, 11.946], [1.284, 1.594, 15.537], [3.249, 1.559, 15.511], [3.891, 3.179, 14.635], [0.586, 3.179, 14.646], [6.485, 6.369, 12.832], [8.45, 0.001, 12.779], [9.07, 1.589, 11.932], [5.831, 1.593, 11.923], [6.479, 4.778, 15.532], [8.452, 4.743, 15.544], [9.063, 0.005, 14.636], [5.799, 0.04, 14.663], [6.507, 3.178, 12.826], [8.489, 3.181, 12.822], [9.07, 4.774, 11.935], [5.833, 4.772, 11.936], [6.478, 1.586, 15.539], [8.395, 1.621, 15.546], [9.044, 3.175, 14.642], [5.86, 3.144, 14.662], [1.274, 3.18, 18.238], [3.193, 3.179, 18.278], [3.869, 4.769, 17.352], [0.617, 4.735, 17.368], [1.291, 1.592, 20.95], [3.261, 1.627, 20.934], [3.875, 3.185, 20.049], [0.659, 3.183, 20.019], [1.253, 0.002, 18.246], [3.217, 0.003, 18.245], [3.88, 1.595, 17.35], [0.607, 1.629, 17.367], [1.292, 4.771, 20.952], [3.254, 4.737, 20.936], [3.89, 6.361, 20.063], [0.587, 6.361, 20.076], [6.483, 3.182, 18.25], [8.448, 3.183, 18.185], [9.068, 4.769, 17.338], [5.829, 4.775, 17.357], [6.471, 1.597, 20.957], [8.435, 1.559, 20.921], [9.063, 3.187, 20.038], [5.794, 3.218, 20.081], [6.505, 0.001, 18.246], [8.488, 6.363, 18.221], [9.056, 1.595, 17.332], [5.851, 1.589, 17.32], [6.468, 4.767, 20.955], [8.378, 4.805, 20.919], [9.046, 6.358, 20.041], [5.855, 6.329, 20.082]]}, "run_times": ["r²SCAN+rVV10 relaxation of a strained layer in VASP, 2 runs (4 to 32 atoms): 87 to 1,406 s each on 16 vCPUs (Intel Xeon).", "r²SCAN and HSE06 levels of a strained layer in VASP, 2 runs (4 to 32 atoms): 257 to 1,798 s each on 16 vCPUs (AMD EPYC, Intel Xeon).", "r²SCAN levels of a strained layer, without and with spin–orbit coupling, in VASP, 2 runs (4 to 32 atoms): 47 to 789 s each on 16 vCPUs (AMD EPYC, Intel Xeon).", "r²SCAN relaxation of the superlattice in VASP (128 atoms): 1,399 s on 60 vCPUs (AMD EPYC)."]}